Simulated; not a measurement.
{"material": "amorphous C₆₃H₁₈Si₁₃N₆ at 2.643 g/cm³", "family": "covalent amorphous films", "design": {"base": "C", "second": "H", "second_percent": 18, "third": "Si", "third_percent": 13, "fourth": "N", "fourth_percent": 6, "packing": 93}, "nominal_atomic_percent": {"C": 63.0, "H": 18.0, "N": 6.0, "Si": 13.0}, "method": "One cell of this glass, which learned potentials quenched from the melt and DFT then relaxed. One cell's values scatter about the glass's. Springs hindered gas molecules from forming while it was hot, and where there is Si they also hinder any O from bonding to C or H. The density is an input. So fast a quench leaves far more dangling bonds than a real film has, and the composition may really crystallise or unmix. VASP then calculated the cells in r²SCAN+rVV10 at one k-point, without spin. A cell counts as relaxed if no force is over 0.15 eV/Å. A learned potential proposes how the ions follow a strain or a field, and directions in which it slides are pinned. That can leave one cell's modulus a fifth too high. The moduli are Voigt's averages, an upper bound. Neighbours are counted within 0.4 Å of the sum of their covalent radii but not across four-membered rings, and their means are over the atoms other than hydrogen. The mean bond length averages each kind of bond's median, and leaves out bonds to hydrogen. The formation energy is from the elements' crystals and molecules, whose runs had their own cutoff and k-meshes, with no correction. The electrons' responses are plain r²SCAN's. The spectrum is of independent electrons on a finer mesh, with the empty bands raised by HSE06's shift. The index is at 633 nm, from ε∞ in a finite field, with that spectrum's dispersion. A defect's absorption can pull a cell's index below √ε∞.", "check_against_measurements": {"summary": "Against measurements on deposited films, at their measured densities, this method's mean error, and its root-mean-square error in a change, were: Young's modulus 15% high and 31% (9 cases, and 4 with no value); index 31% high and 76% (10 cases, and 7 with no value); dielectric constant κ 4% low and 23% (13 cases, and 1 with no value). Over amorphous materials of all sorts, they were 1% high and 2% for 50 bond lengths, and 1% high and 13% for 53 coordination numbers. The index did no better than predicting no change. No formation energy or thermal conductivity was compared.", "properties": {"Young's modulus": {"bar": "missed, with an error in a change of 31%, against a bar of 22% and 143% for predicting no change", "least_change_taken_as_resolved": "37%"}, "dielectric constant κ": {"bar": "missed, with an error in a change of 23%, against a bar of 15% and 40% for predicting no change", "least_change_taken_as_resolved": "27%"}, "mean bond length": {"bar": "missed, with an error in a change of 2.7% among films, against a bar of 2% and 22% for predicting no change", "least_change_taken_as_resolved": "4%"}, "mean coordination number": {"bar": "missed, with an error in a change of 13% (15% among films), against a bar of 10% and 69% for predicting no change", "least_change_taken_as_resolved": "17%"}}, "failed": {"refractive index": "an error in a change of 76%, against a bar of 3.5% and 18% for predicting no change"}}, "atoms_in_the_cell": {"C": 73, "H": 21, "N": 7, "Si": 15}, "density_g_per_cm3": 2.643, "youngs_modulus_gpa": 256.516, "mean_coordination": 3.526, "mean_bond_length_angstrom": 1.611, "formation_energy_ev_per_atom": 0.272, "pressure_gpa": 11.172, "bulk_modulus_gpa": 194.801, "shear_modulus_gpa": 100.16, "hse06_gap_between_levels_at_gamma_ev": 0.472, "failures": ["It gave no response to a field. Its gap in r²SCAN is under 0.25 eV, which is too narrow for a finite field."], "structure_from_the_learned_potential": {"cubic_cell_side_angstrom": 9.621, "positions_angstrom": {"C": [[3.985, 7.238, 6.314], [8.921, 3.658, 3.22], [8.109, 1.116, 0.812], [8.429, 8.173, 1.226], [6.933, 1.57, 7.037], [5.217, 7.062, 7.011], [3.08, 8.661, 2.846], [2.665, 5.812, 7.942], [2.682, 7.146, 2.727], [4.686, 2.23, 6.28], [3.152, 9.472, 8.809], [7.632, 5.2, 5.451], [5.108, 4.662, 6.347], [0.456, 7.716, 7.848], [5.876, 8.18, 7.364], [0.896, 8.841, 4.155], [5.183, 9.576, 7.501], [0.943, 1.342, 2.764], [1.322, 5.205, 3.599], [6.596, 2.99, 7.53], [6.304, 2.993, 3.955], [2.727, 0.362, 6.406], [6.914, 1.813, 1.266], [7.042, 7.618, 1.163], [5.824, 0.814, 1.69], [1.817, 0.063, 9.222], [8.051, 9.097, 7.914], [7.788, 7.988, 4.553], [8.685, 5.718, 4.662], [1.737, 0.079, 0.973], [3.089, 9.604, 1.594], [7.976, 6.856, 7.253], [9.354, 6.731, 7.311], [5.823, 5.717, 7.158], [3.861, 6.44, 0.61], [4.73, 5.637, 1.557], [7.449, 2.047, 4.308], [4.549, 7.722, 0.43], [3.04, 9.223, 5.186], [0.645, 0.321, 8.455], [8.329, 1.544, 9.076], [5.936, 6.337, 3.806], [8.155, 9.345, 4.635], [5.498, 9.567, 0.448], [2.505, 6.702, 1.274], [1.538, 6.645, 3.559], [2.833, 6.544, 6.793], [8.752, 0.051, 1.581], [5.871, 8.148, 0.667], [5.44, 8.581, 4.847], [8.867, 7.054, 4.433], [0.578, 7.49, 4.06], [5.879, 0.581, 8.767], [9.512, 0.119, 4.456], [7.327, 0.706, 8.24], [0.03, 4.722, 4.19], [5.623, 0.981, 6.444], [0.135, 1.386, 3.9], [9.594, 1.571, 8.27], [2.315, 9.175, 4.015], [5.404, 3.326, 6.756], [7.291, 8.027, 7.578], [0.624, 0.351, 1.784], [5.8, 0.397, 4.964], [7.278, 5.729, 6.768], [6.394, 7.618, 4.452], [7.17, 0.726, 4.557], [3.651, 9.617, 7.565], [3.981, 9.105, 0.387], [3.568, 5.422, 9.056], [8.857, 2.467, 4.161], [9.439, 8.918, 8.091], [4.129, 8.249, 5.329]], "H": [[1.286, 4.934, 2.545], [9.527, 6.044, 0.892], [1.686, 0.211, 6.713], [7.745, 1.599, 6.338], [6.14, 0.142, 2.485], [1.509, 7.697, 8.01], [4.127, 8.672, 3.146], [8.968, 7.626, 1.997], [1.642, 5.505, 8.101], [1.939, 5.771, 1.232], [7.979, 2.564, 9.085], [4.854, 4.579, 1.331], [4.545, 5.17, 8.676], [0.19, 5.822, 6.947], [1.952, 6.659, 6.172], [8.952, 7.938, 0.303], [9.243, 1.507, 7.227], [5.867, 5.472, 8.227], [8.317, 0.16, 2.566], [1.906, 7.415, 0.705], [4.051, 4.833, 6.175]], "N": [[1.498, 3.201, 6.673], [1.799, 3.068, 0.046], [9.164, 4.264, 8.707], [2.899, 3.357, 2.203], [4.451, 2.673, 0.449], [9.559, 3.605, 1.88], [7.292, 4.722, 1.341]], "Si": [[4.785, 1.864, 4.215], [4.165, 6.023, 3.286], [1.362, 2.737, 1.698], [7.245, 3.344, 2.388], [4.109, 1.668, 1.971], [8.092, 4.132, 7.337], [8.899, 4.75, 0.721], [3.255, 3.839, 0.443], [2.825, 2.305, 5.906], [6.459, 6.114, 1.926], [0.83, 3.137, 8.305], [5.898, 2.363, 9.293], [2.922, 4.063, 3.859], [6.1, 4.671, 4.721], [0.038, 3.517, 5.691]]}}, "structure_relaxed_by_dft": {"cubic_cell_side_angstrom": 9.621, "positions_angstrom": {"C": [[3.98, 7.247, 6.316], [8.937, 3.684, 3.253], [8.116, 1.1, 0.836], [8.416, 8.116, 1.161], [6.929, 1.603, 7.048], [5.198, 7.084, 7.043], [3.091, 8.632, 2.848], [2.668, 5.796, 7.932], [2.709, 7.115, 2.743], [4.699, 2.247, 6.277], [3.151, 9.442, 8.802], [7.679, 5.144, 5.524], [5.102, 4.684, 6.383], [0.464, 7.747, 7.758], [5.861, 8.201, 7.407], [0.895, 8.843, 4.142], [5.186, 9.607, 7.509], [0.868, 1.338, 2.714], [1.318, 5.21, 3.611], [6.565, 3.013, 7.58], [6.311, 3.003, 3.935], [2.734, 0.369, 6.41], [6.913, 1.806, 1.3], [7.034, 7.571, 1.152], [5.837, 0.792, 1.705], [1.819, 0.027, 9.205], [8.056, 9.124, 7.911], [7.789, 7.996, 4.563], [8.686, 5.727, 4.682], [1.715, 0.077, 0.949], [3.064, 9.586, 1.596], [7.961, 6.873, 7.266], [9.35, 6.757, 7.239], [5.809, 5.748, 7.189], [3.85, 6.413, 0.614], [4.717, 5.595, 1.559], [7.469, 2.047, 4.291], [4.539, 7.708, 0.469], [3.046, 9.224, 5.199], [0.658, 0.333, 8.433], [8.322, 1.557, 9.089], [5.942, 6.332, 3.811], [8.159, 9.345, 4.646], [5.502, 9.55, 0.45], [2.507, 6.671, 1.289], [1.537, 6.645, 3.555], [2.831, 6.54, 6.782], [8.716, 9.603, 1.56], [5.856, 8.119, 0.661], [5.447, 8.582, 4.83], [8.859, 7.054, 4.425], [0.571, 7.489, 4.032], [5.887, 0.582, 8.773], [9.517, 0.109, 4.447], [7.335, 0.737, 8.242], [0.043, 4.741, 4.229], [5.634, 0.997, 6.44], [0.145, 1.388, 3.898], [9.592, 1.591, 8.305], [2.328, 9.135, 4.032], [5.386, 3.352, 6.781], [7.276, 8.047, 7.62], [0.57, 0.339, 1.728], [5.811, 0.405, 4.965], [7.251, 5.762, 6.814], [6.393, 7.624, 4.44], [7.18, 0.73, 4.54], [3.661, 0.021, 7.563], [3.972, 9.095, 0.39], [3.566, 5.412, 9.056], [8.901, 2.491, 4.218], [9.446, 8.946, 8.02], [4.14, 8.263, 5.327]], "H": [[1.246, 4.916, 2.562], [9.555, 6.073, 0.878], [1.683, 0.285, 6.74], [7.73, 1.692, 6.332], [6.157, 0.113, 2.5], [1.522, 7.714, 7.907], [4.15, 8.664, 3.124], [9.012, 7.558, 1.886], [1.65, 5.444, 8.06], [1.925, 5.746, 1.244], [8.003, 2.592, 9.131], [4.91, 4.565, 1.256], [4.543, 5.127, 8.689], [0.19, 5.855, 6.861], [1.956, 6.621, 6.14], [8.889, 7.942, 0.194], [9.251, 1.564, 7.257], [5.854, 5.5, 8.263], [8.288, 0.052, 2.555], [1.907, 7.406, 0.744], [4.055, 4.869, 6.174]], "N": [[1.517, 3.221, 6.69], [1.8, 3.087, 0.061], [9.154, 4.286, 8.709], [2.894, 3.334, 2.24], [4.449, 2.663, 0.471], [9.572, 3.654, 1.909], [7.297, 4.711, 1.329]], "Si": [[4.83, 1.882, 4.208], [4.183, 5.972, 3.293], [1.347, 2.737, 1.695], [7.269, 3.326, 2.39], [4.106, 1.659, 1.961], [8.084, 4.144, 7.323], [8.909, 4.781, 0.727], [3.261, 3.85, 0.484], [2.839, 2.335, 5.896], [6.453, 6.085, 1.949], [0.829, 3.163, 8.319], [5.905, 2.346, 9.326], [2.911, 4.053, 3.891], [6.146, 4.676, 4.74], [0.031, 3.522, 5.714]]}}, "run_times": ["melt and quenches on learned NEPs in LAMMPS, and an anneal on PET-MAD-S 1.6, 6 runs (112 to 116 atoms): 5,697 to 7,984 s each on 4 vCPUs (AMD EPYC).", "r²SCAN+rVV10 relaxation in VASP, 6 runs (112 to 116 atoms): 279 to 525 s each on 16 vCPUs (AMD EPYC, Intel Xeon).", "r²SCAN response to a field in VASP, 2 runs (116 atoms): 857 to 1,198 s each on 16 vCPUs (AMD EPYC, Intel Xeon).", "r²SCAN+rVV10 force constants in VASP, 2 runs (116 atoms): 502 to 537 s each on 16 vCPUs (AMD EPYC, Intel Xeon).", "r²SCAN+rVV10 elastic constants in VASP, 6 runs (112 to 116 atoms): 499 to 733 s each on 16 vCPUs (AMD EPYC, Intel Xeon).", "HSE06 levels in VASP, 4 runs (116 atoms): 50 to 87 s each on 16 vCPUs (AMD EPYC, Intel Xeon).", "r²SCAN optical spectrum in VASP, 4 runs (116 atoms): 182 to 810 s each on 16 vCPUs (AMD EPYC, Intel Xeon).", "r²SCAN response to a field in VASP, with no result, 2 runs: 41 to 63 s each on 16 vCPUs (AMD EPYC)."]}